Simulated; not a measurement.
{"formula": "Ba2LaIrO6", "space_group": "C2/m", "property": "relaxed structure and formation energy", "method": {"name": "r²SCAN", "program": "our DFT code", "known_error": "On oxides and halides in our tests, it missed measured formation enthalpies by 0.07 eV per atom and volumes by 1% on average. Its competing phases and elements may have used any of our builds. Put on one zero, their energies agreed within 0.13 meV per atom in nine of ten, but about one magnetic run in fifty ended in another state."}, "notes": ["A learned potential took the relaxation's first steps, and DFT finished it. No distortion of lower symmetry was looked for, except any that an order of spins or orbitals brings, so the crystal may be unstable against one.", "The hull is built from a list of measured and predicted phases of these elements, in the same method. Most of those were relaxed by a learned potential and then loosely by DFT, which in a few left the potential's cell as it was.", "In our tests the cohesive energies of 22 transition metals missed by 0.4 eV per atom on average, and a compound carries its elements' errors in proportion.", "The states at the Fermi level are averaged over about 0.1 eV.", "A label such as O1 counts that element's sites, in the structure's order.", "The formation energy is relative to bcc Ba, double hcp La, fcc Ir and O₂ molecules.", "Without a U, r²SCAN can turn an insulating oxide or halide with moments into a metal.", "The magnetic orders were compared without spin–orbit coupling, which is strong on Ir, and can change which is lowest.", "r²SCAN can give a metal moments that are too large, or that the real one lacks, and can choose the wrong order."], "caution": "Some of these results are doubtful; see the notes after them.", "structure": {"cell": {"a": 10.472, "b": 6.034, "c": 6.106, "beta": 125.31}, "sites": [["Ba", "4i", 0.2477, 0, 0.7454], ["La", "2a", 0, 0, 0], ["Ir", "2d", 0, 0.5, 0.5], ["O", "4i", 0.2732, 0, 0.2273], ["O", "8j", 0.024, 0.2704, 0.2975]], "relaxed_in": "r²SCAN", "before_relaxation": {"source": "a calculated one from the Materials Project", "space_group": "C2/m", "cell": {"a": 10.569, "b": 6.092, "c": 6.147, "beta": 125.26}, "sites": [["Ba", "4i", 0.2482, 0, 0.7458], ["La", "2a", 0, 0, 0], ["Ir", "2d", 0, 0.5, 0.5], ["O", "4i", 0.2715, 0, 0.2289], ["O", "8j", 0.0224, 0.2694, 0.2945]]}}, "values": {"formation_energy_eV_per_atom": -2.533, "energy_above_hull_meV_per_atom": 0, "cohesive_energy_eV_per_atom": 5.75, "band_gap_eV": 0.0, "states_at_fermi_level_per_eV_per_atom": 0.34, "unenhanced_sommerfeld_coefficient_mJ_per_K2_per_mol_of_atoms": 0.81, "density_g_per_cm3": 7.4, "volume_Å3_per_atom": 15.74, "magnetic_order": "ferromagnetic", "kind_of_order_is_decided_in_this_method": true, "net_moment_μB_per_formula_unit": 2.0, "formation_energy_with_spin_orbit_eV_per_atom": -2.551, "band_gap_with_spin_orbit_eV": 0.0, "states_at_fermi_level_with_spin_orbit_per_eV_per_atom": null, "dimensions_of_bonding": 3, "is_polar": false, "nearest_neighbours_Å": {"Ir–O": 1.96, "La–O": 2.34, "Ba–O": 2.8}, "neighbours": {"Ba": "12 O at 2.80 to 3.33 Å [BaO₁₂ cuboctahedron]", "La": "6 O (4 at 2.34 and 2 at 2.35 Å) [LaO₆ octahedron]", "Ir": "6 O (2 at 1.96 and 4 at 1.97 Å) [IrO₆ octahedron]", "O1": "1 Ir at 1.96 Å, 1 La at 2.35 Å and 4 Ba (1 at 2.80, 2 at 3.04 and 1 at 3.33 Å)", "O2": "1 Ir at 1.97 Å, 1 La at 2.34 Å and 4 Ba at 2.87 to 3.22 Å"}, "shortest_distances_of_other_pairs_Å": {"Ba–Ir": 3.69, "Ba–La": 3.71}, "lowest_mixture_of_other_formulas": [{"formula": "Ba3LaIr2O9", "space_group": "C2/c", "share_of_atoms": 0.5, "formation_energy_eV_per_atom": -2.305, "structure_is_from": "the Materials Project"}, {"formula": "Ba3IrO6", "space_group": "C2/m", "share_of_atoms": 0.333, "formation_energy_eV_per_atom": -2.226, "structure_is_from": "OQMD"}, {"formula": "La2O3", "space_group": "P-3m1", "share_of_atoms": 0.167, "formation_energy_eV_per_atom": -3.683, "structure_is_from": "the Materials Project"}], "energy_above_that_mixture_meV_per_atom": -24}, "notes_on_the_results": {"notes": ["The values with spin–orbit coupling rest on a further run, with no atom moved and the spins started along c. All the others leave it out. In our tests on six compounds, our DFT code and VASP differed by 0.01 eV per atom on average in the coupling's effect on the formation energy. The states vary steeply with energy near the Fermi level, so their average can be far from the density at that level itself.", "Through its 12 O, Ba shares faces with 6 Ba, 4 La and 4 Ir, and corners with 12 Ba. Through its 6 O, La shares faces with 8 Ba, and corners with 6 Ir. Through its 6 O, Ir shares faces with 8 Ba, and corners with 6 La.", "Another structure of this formula, one from the Materials Project in space group R-3, is level with the crystal, and has nearly the same volume.", "The relaxed crystal is itself among the listed phases, one from the Materials Project, and the Materials Project or the COD lists a sample in its space group.", "By the formula's charges, its Ir has four 5d electrons, and in an octahedron spin–orbit coupling usually leaves such an ion with no moment (J = 0). So the real crystal may well have no moments on Ir, and no order of them. In our tests K₂OsBr₆ and Ba₂YIrO₆ kept their moments even with the coupling, though both are really non-magnetic (Warzanowski et al., doi:10.1103/PhysRevB.108.125120, 2023; and Hammerath et al., arXiv:1707.06027, 2017)."]}, "run_times": {"relaxation_and_ground_state": ["Our DFT code, r²SCAN single point, 3 runs: from 6 s (10 atoms, 192 k-points, light settings) to 27 s (20 atoms, 32 k-points, spin-polarised) on 4 vCPUs, summing to 42 s.", "Our DFT code, r²SCAN single point, 15 runs (spin-polarised): from 6 s (10 atoms, 6×6×6 k-mesh, light settings) to 64 s (40 atoms, 128 k-points) on 16 vCPUs (AMD EPYC), summing to 5.3 min.", "Our DFT code, r²SCAN relaxation, 5 runs (spin-polarised): from 18 s (10 atoms, 6×6×6 k-mesh, 5 steps) to 1.8 min (40 atoms, 60 k-points, 8 steps) on 16 vCPUs (AMD EPYC), summing to 3.9 min.", "Our DFT code, r²SCAN single point with band energies, 3 runs (10 atoms, 8×8×8 k-mesh, spin-polarised): from 16 s (bands at 15 k-points) to 24 s (bands at 44 k-points) on 16 vCPUs (AMD EPYC), summing to 62 s.", "Our DFT code, r²SCAN single point with density of states (10 atoms, 5×5×5 k-mesh, 10×10×10 k-mesh for the density of states, spin-polarised): 9 s on 16 vCPUs (AMD EPYC).", "Our DFT code, r²SCAN+SOC single point with density of states (10 atoms, 5×5×5 k-mesh, 10×10×10 k-mesh for the density of states): 1.9 min on 16 vCPUs (AMD EPYC).", "Together these used 3.3 vCPU-hours."]}}